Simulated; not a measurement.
{"formula": "BaLa2(Te3O8)(TeO3)2", "space_group": "C2/c", "property": "band gap under pressure", "method": {"name": "r²SCAN, from cells of slightly less and more volume with the shape and atoms relaxed, at 0 K", "program": "dft", "known_error": "In our tests of r²SCAN on nine mostly stiff crystals without moments, the gap's dE/d ln V was on average 1.0 eV from the measured one and its dE/dP 7 meV per GPa, though a soft crystal's error per GPa can be many times that."}, "notes": ["The slopes leave out spin–orbit coupling, which can change them.", "The remaining notes are on the crystal's structure and ground state.", "The gap in r²SCAN is typically 20 to 30% too narrow, by our tests."], "values": {"gap_slope_with_pressure_meV_per_GPa": -67.7, "gap_slope_with_log_volume_eV": 3.22, "least_direct_gap_slope_with_log_volume_eV": 2.89, "hydrostatic_bulk_modulus_GPa": 47.5}, "structure": {"cell": {"a": 19.132, "b": 6.056, "c": 13.326, "beta": 107.97}, "sites": [["Ba", "4c", 0.25, 0.25, 0], ["La", "8f", 0.1746, 0.2251, 0.6692], ["Te", "4e", 0, 0.7063, 0.25], ["Te", "8f", 0.0541, 0.2521, 0.03], ["Te", "8f", 0.1423, 0.2455, 0.3397], ["O", "8f", 0.0599, 0.0987, 0.7071], ["O", "8f", 0.0647, 0.4639, 0.587], ["O", "8f", 0.0819, 0.2891, 0.9052], ["O", "8f", 0.1489, 0.1621, 0.1087], ["O", "8f", 0.1683, 0.2405, 0.4857], ["O", "8f", 0.2015, 0.4836, 0.3202], ["O", "8f", 0.2118, 0.0307, 0.3291]], "relaxed_in": "r²SCAN", "starting_structure": "a calculated one from the Materials Project"}, "ground_state": {"method": "r²SCAN", "program": "dft", "energy_above_hull_meV_per_atom": 0, "band_gap_eV": 3.71, "band_gap_with_spin_orbit_eV": 3.68, "magnetic_order": "none"}, "notes_on_the_results": {"notes": ["With 2% less and more volume (steps of 0.02 in ln V), and the shape and atoms relaxed, the pressure changes by +1.00 and −0.90 GPa, which is a bulk modulus of 47.5 GPa. Each 1% of volume changes a by 0.45%, b by 0.32% and c by 0.19%, and the angles too.", "The r²SCAN gap changes by −68 meV when squeezed and by +61 meV when stretched, so dE/d ln V is 3.22 eV and dE/dP is −67.7 meV per GPa.", "The least direct gap changes by −63 meV when squeezed and by +53 meV when stretched, so its dE/d ln V is 2.89 eV and its dE/dP is −60.9 meV per GPa."]}, "run_times": {"this_property": ["r²SCAN relaxation in a fixed cell, 7 runs (44 atoms, 60 k-points): from 48 s (4 steps) to 1.8 min (8 steps) on 16 vCPUs (AMD EPYC), summing to 8.2 min.", "r²SCAN single point with band energies, 3 runs (44 atoms, 16 k-points, bands at 28 k-points): 22 to 24 s each on 16 vCPUs (AMD EPYC), summing to 69 s.", "Together these used 2.5 vCPU-hours."]}}